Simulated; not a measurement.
{"formula": "Sr10Mg5W2Mo3O30", "space_group": "C2/m", "property": "electric field gradients and quadrupole couplings", "method": {"name": "r²SCAN", "program": "dft", "known_error": "In our tests on 74 crystals, 83 quadrupole couplings of various elements lay typically 10% from the measured ones, and within 25% four times in five, though small ones can be far off."}, "notes": ["The gradients are for atoms at rest. Vzz is the tensor's principal value of largest size. A coupling is the size of eQVzz/h, for the isotope's tabulated quadrupole moment Q (Stone, IAEA, INDC(NDS)-0833, 2021). A site's number counts its element's sites in the structure's order.", "Spin–orbit coupling is left out, which can move the gradients at and beside W. In our tests it moved some heavy elements' by next to nothing, and Bi's in Bi₂Se₃ by over half.", "We haven't compared a gradient at W with measurement, so the known error doesn't cover it.", "The remaining notes are on the crystal's structure and ground state.", "The gap in r²SCAN is typically 20 to 30% too narrow, by our tests."], "caution": "Some of these results are doubtful; see the notes after them.", "values": {"sites": {"Sr1": {"Vzz_1e21_V_per_m2": -3.45, "asymmetry": 0.02, "isotope": "87Sr", "quadrupole_coupling_size_MHz": 25.4, "highest_NQR_line_MHz": 4.24}, "Sr2": {"Vzz_1e21_V_per_m2": -3.45, "asymmetry": 0.01, "isotope": "87Sr", "quadrupole_coupling_size_MHz": 25.4, "highest_NQR_line_MHz": 4.24}, "Sr3": {"Vzz_1e21_V_per_m2": -3.38, "asymmetry": 0.01, "isotope": "87Sr", "quadrupole_coupling_size_MHz": 24.9, "highest_NQR_line_MHz": 4.15}, "Mg1": {"Vzz_1e21_V_per_m2": 0.111, "asymmetry": 0.72, "Vzz_axis": "along b (towards a neighbouring O)", "isotope": "25Mg", "quadrupole_coupling_size_MHz": 0.535, "highest_NQR_line_MHz": 0.148}, "Mg2": {"Vzz_1e21_V_per_m2": -0.082, "asymmetry": 0.43, "Vzz_axis": "towards a neighbouring O", "isotope": "25Mg", "quadrupole_coupling_size_MHz": 0.392, "highest_NQR_line_MHz": 0.114}, "Mg3": {"Vzz_1e21_V_per_m2": 0.107, "asymmetry": 0.59, "Vzz_axis": "along b (towards a neighbouring O)", "isotope": "25Mg", "quadrupole_coupling_size_MHz": 0.516, "highest_NQR_line_MHz": 0.146}, "W": {"Vzz_1e21_V_per_m2": 1.5, "asymmetry": 0.68}, "Mo1": {"Vzz_1e21_V_per_m2": 1.07, "asymmetry": 0.24, "isotope": "95Mo", "quadrupole_coupling_size_MHz": 0.571, "highest_NQR_line_MHz": 0.169}, "Mo2": {"Vzz_1e21_V_per_m2": 1.12, "asymmetry": 0.33, "isotope": "95Mo", "quadrupole_coupling_size_MHz": 0.593, "highest_NQR_line_MHz": 0.174}, "O1": {"Vzz_1e21_V_per_m2": 0.47, "asymmetry": 0.1, "isotope": "17O", "quadrupole_coupling_size_MHz": 0.289, "highest_NQR_line_MHz": 0.087}, "O2": {"Vzz_1e21_V_per_m2": 0.74, "asymmetry": 0.43, "isotope": "17O", "quadrupole_coupling_size_MHz": 0.456, "highest_NQR_line_MHz": 0.132}, "O3": {"Vzz_1e21_V_per_m2": 0.55, "asymmetry": 0.84, "isotope": "17O", "quadrupole_coupling_size_MHz": 0.34, "highest_NQR_line_MHz": 0.092}, "O4": {"Vzz_1e21_V_per_m2": 0.51, "asymmetry": 0.86, "isotope": "17O", "quadrupole_coupling_size_MHz": 0.317, "highest_NQR_line_MHz": 0.086}, "O5": {"Vzz_1e21_V_per_m2": 0.58, "asymmetry": 0.93, "isotope": "17O", "quadrupole_coupling_size_MHz": 0.361, "highest_NQR_line_MHz": 0.096}, "O6": {"Vzz_1e21_V_per_m2": 0.58, "asymmetry": 0.83, "isotope": "17O", "quadrupole_coupling_size_MHz": 0.362, "highest_NQR_line_MHz": 0.098}, "O7": {"Vzz_1e21_V_per_m2": 0.78, "asymmetry": 0.53, "isotope": "17O", "quadrupole_coupling_size_MHz": 0.484, "highest_NQR_line_MHz": 0.138}, "O8": {"Vzz_1e21_V_per_m2": 0.81, "asymmetry": 0.53, "isotope": "17O", "quadrupole_coupling_size_MHz": 0.5, "highest_NQR_line_MHz": 0.143}, "O9": {"Vzz_1e21_V_per_m2": 0.59, "asymmetry": 0.93, "isotope": "17O", "quadrupole_coupling_size_MHz": 0.368, "highest_NQR_line_MHz": 0.098}, "O10": {"Vzz_1e21_V_per_m2": 0.72, "asymmetry": 0.43, "isotope": "17O", "quadrupole_coupling_size_MHz": 0.448, "highest_NQR_line_MHz": 0.13}, "O11": {"Vzz_1e21_V_per_m2": 0.55, "asymmetry": 0.8, "isotope": "17O", "quadrupole_coupling_size_MHz": 0.339, "highest_NQR_line_MHz": 0.093}, "O12": {"Vzz_1e21_V_per_m2": 0.47, "asymmetry": 0.22, "isotope": "17O", "quadrupole_coupling_size_MHz": 0.291, "highest_NQR_line_MHz": 0.086}, "O13": {"Vzz_1e21_V_per_m2": 0.57, "asymmetry": 0.19, "isotope": "17O", "quadrupole_coupling_size_MHz": 0.351, "highest_NQR_line_MHz": 0.104}}}, "structure": {"cell": {"a": 7.868, "b": 7.964, "c": 20.058, "beta": 101.31}, "sites": [["Sr", "4g", 0, 0.2498, 0], ["Sr", "8j", 0.1004, 0.25, 0.2008], ["Sr", "8j", 0.2001, 0.2501, 0.4002], ["Mg", "2c", 0, 0, 0.5], ["Mg", "4i", 0.2001, 0, 0.8999], ["Mg", "4i", 0.4, 0, 0.3002], ["W", "4i", 0.3001, 0, 0.1002], ["Mo", "2d", 0, 0.5, 0.5], ["Mo", "4i", 0.0998, 0, 0.6998], ["O", "4h", 0, 0.259, 0.5], ["O", "4i", 0.052, 0, 0.0859], ["O", "4i", 0.087, 0, 0.6035], ["O", "4i", 0.1128, 0, 0.796], ["O", "4i", 0.1479, 0, 0.3143], ["O", "4i", 0.2523, 0, 0.486], ["O", "4i", 0.2875, 0, 0.0037], ["O", "4i", 0.3127, 0, 0.1967], ["O", "4i", 0.3476, 0, 0.7137], ["O", "4i", 0.4518, 0, 0.8855], ["O", "4i", 0.4871, 0, 0.4038], ["O", "8j", 0.0999, 0.241, 0.6997], ["O", "8j", 0.1999, 0.2589, 0.8998]], "relaxed_in": "r²SCAN", "starting_structure": "a calculated one from the Materials Project"}, "ground_state": {"method": "r²SCAN", "program": "dft", "energy_above_hull_meV_per_atom": 0, "magnetic_order": "none"}, "notes_on_the_results": {"notes": ["Where the asymmetry is near 1, Vzz's sign and axis say little.", "The remaining notes are on the crystal's structure and ground state.", "The crystal's relaxation began in space group P-1 with 50 atoms in the primitive cell, and ended within 0.03 Å of the higher symmetry of space group C2/m."]}, "run_times": {"this_property": ["r²SCAN single point with electric field gradients (50 atoms, 72 k-points): 37 s on 16 vCPUs (AMD EPYC)."]}}